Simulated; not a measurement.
{"property": "capture of carriers at a defect's level", "host": "diamond", "formula": "C", "space_group": "Fd-3m", "defect": "an interstitial H", "symbol": "H_i", "level": "(0/-1)", "series": ["Capture at the levels of H_i in diamond", "Capture at the (0/-1) level of H_i in diamond, alone and with a neighbouring defect", "Capture at the (0/-1) level of interstitials in diamond", "Capture at the (0/-1) level of interstitial H, in several hosts"], "method": "Every value is calculated by DFT, and not measured, in our plane-wave PAW DFT code. Each is under its method's name: the screened hybrid HSE06; DD-r²SCAN, which is r²SCAN with a share of 1/ε∞ = 0.173 of unscreened exact exchange; the middle-range hybrid HISS; or plain r²SCAN, whose gap is too narrow. The cell has 216 sites, on r²SCAN's lattice, with a shifted 2×2×2 k-mesh and smooth cutoffs centred on 480 eV (HSE06 and HISS) and 510 eV (DD-r²SCAN and r²SCAN). Each charge's start came from a search of many sites, shapes and spins in r²SCAN and HSE06, on an earlier build. HSE06 relaxed those starts. To find two states that a downhill path joins, one charge's structure is then given the other charge and relaxed. Each method relaxed both states at those spins, and followed each along the line through the minima, with closed shells kept unpolarised. Lower electronic states were searched for at both minima's structures, and not at the other points. The points take a looser SCF tolerance than the default, which moved a test's energy by under 0.2 meV. Where the carrier leaves its orbital on the defect, the difference of the two curves is extended as a straight line. Levels have Kumagai and Oba's correction (Phys. Rev. B 89, 195205), and count from that method's own band edges. Cross-sections follow Alkauskas, Yan and Van de Walle (Phys. Rev. B 90, 075202), on each method's anharmonic curves. All take HSE06's electron–phonon coupling with the bands within 26 meV of the edge, uncorrected for the cell's charge, and a point charge's Sommerfeld factor at HSE06's harmonic mean mass. That analysis is by our own code. There is no spin–orbit coupling, dispersion term, vibrational entropy or narrowing of the gap by vibrations.", "lab_check": {"result": "This kind missed most of the marks that were set before it was compared with measurements. Only its levels passed. The figures are HSE06's, mostly for Si, Ge and GaN, and no gate oxide or silicon nitride was checked.", "levels": "Passed in HSE06 and DD-r²SCAN, and missed in the other two. 55 of 57 were found, and missed by 0.13 eV on average (10% of the gap), and by up to 0.67. DD-r²SCAN's missed by 0.13, HISS's by 0.18 and r²SCAN's by 0.28. Differences within a host missed by 0.14 eV, which is 90% of their mean size, though those over 0.2 eV had the right sign in 93% of pairs. The only three in oxides (Ga₂O₃ and ZnO) were all about 0.4 eV too shallow (34 to 71% of their depth). HSE06's gaps of GaN and AlN are 8% too narrow, and the other hybrids' 5 to 16% too wide. Oxides' gaps may be further off.", "relaxation_energies": "Missed. 20 were too large by 0.17 eV on average (53% of the measured mean), as an offset and not a factor, and the other hybrids' were larger still. In GaN about 0.07 eV of that comes from how the measured ones are defined. Changes within a host were good to 28%, and those over 0.1 eV had the right sign in 96% of pairs. Ten phonon energies were 37% too low, largely as they leave out the ions beyond the cell.", "light": "Missed. All 16 energies were too low, by 0.45 eV on average (17%; DD-r²SCAN's missed by 12% and HISS's by 11%) and by up to 1.3 in ZnO, though changes over 0.2 eV within a host all had the right sign. Ten widths in GaN were within 11% on average, but their order was unreliable.", "cross_sections": "Missed badly. 30 of 44 got a value. The 16 that release under three times their relaxation energy were off by a median factor of 10, and by up to 10⁵. The other 14 were off by a median factor of about 6,000, and by up to 10¹⁰ or more, nearly all too low, as were all 7 at attractive centres.", "barriers": "Missed. The cross-sections' own had a value for only 11, which missed by 0.02 eV on average, or as much as their size. Of the 16 classical barriers on the curves, 8 were under 0.1 eV, and the rest were 0.12 to 2.3 eV. So a high barrier or a small cross-section here doesn't show that the real capture is slow."}, "known_error": "A random sample, of 69 levels of 25 defects, was repeated in HSE06 in a cell about twice as large, at one k-point. In gaps over 2 eV the levels moved by 0.3% of the gap on average, the relaxation energies by 1.5% of their mean and the barriers by 5% of theirs. In narrower gaps those were 1.3%, 7% and 27%, the last mostly in a few cases. Cross-sections typically moved under twofold, but at worst by over 10⁵ (in Ge). By the later, fuller set of those repeats, about one in nine distances between the minima, and one in seven Huang–Rhys factors, moved by 10% or more. Searching 26 crossings in all coordinates changed their barriers by about 20% of their mean, and lowered 5 by over 0.1 eV. In a small cell, VASP's HSE06 repeated 172 sums of the two relaxation energies to 0.3% of their mean in the wider gaps, and to 0.5% in the narrower. In one more it ended in another electronic state, and was 55% higher. A barrier that rests on an extended curve is rough. Searching 61 defects again, with three times the random moves, found a lower state at 7 of their 183 stable charges (4%).", "definitions": "Q is the mass-weighted distance along the straight line from the higher charge's minimum (x = 0) to the lower's (x = 1). A charge's relaxation energy is its energy at the other's structure above its own minimum. Its phonon energy is from the cell's curvature along Q about that minimum, and its Huang–Rhys factor counts the phonons in its relaxation. A barrier on the curves is the least classical energy at which the two states meet, with the carrier at its band's edge. Tunnelling or a crossing off the line can make a real activation energy far lower, and a repulsive centre's field adds to it. Marcus's is (released − λ)²/4λ, for the mean relaxation energy λ, where the two are within twofold. A capture is inverted if it releases more than the final charge's relaxation energy. Light's energies are vertical ones, between the level and that band's edge. They're given where they lie in the gap and both charges keep the carrier on the defect, and don't show that it glows. A width is at half height, for a Gaussian. It takes one vibration along the line for all those in the cell, and so is narrower than they would give wherever soft and stiff ones both take part. A cross-section is for direct capture by many phonons alone, into one final structure, and is the coefficient over √(3kT/m), with the density-of-states mass. It leaves out capture through excited or hydrogen-like states, other vibrations, Auger capture and light, so a real one can be far larger. The carrier is taken to be in its band, though many oxides trap holes by themselves. A host's atom between the sites, with an empty site beside it, has sometimes just swung aside by about 1 Å, with its bonds whole. A small v is a vacancy.", "band_gap_eV": {"HSE06": 5.3, "DD-r²SCAN": 5.59, "HISS": 6.02, "r²SCAN": 4.36}, "level_above_valence_band_eV": {"HSE06": 3.93, "DD-r²SCAN": 4.12, "HISS": 4.45, "r²SCAN": 3.36}, "distance_between_the_minima_u½Å": {"HSE06": 0.26, "DD-r²SCAN": 0.26, "HISS": 0.27, "r²SCAN": 0.25}, "longest_move_of_an_atom_Å": {"HSE06": 0.03, "DD-r²SCAN": 0.03, "HISS": 0.04, "r²SCAN": 0.03}, "states": [{"charge": 0, "net_spin_μB": 1, "structure_in_HSE06": "One H lies between the sites, with 2 C at 1.13 Å. Of the host's other atoms, these have drawn apart: C–C from 1.54 to 2.26 Å.", "relaxation_energy_eV": {"HSE06": 0.11, "DD-r²SCAN": 0.11, "HISS": 0.12, "r²SCAN": 0.1}, "phonon_energy_meV": {"HSE06": 118, "DD-r²SCAN": 118, "HISS": 119, "r²SCAN": 118}, "Huang_Rhys_factor": {"HSE06": 0.94, "DD-r²SCAN": 0.97, "HISS": 1.0, "r²SCAN": 0.85}}, {"charge": -1, "net_spin_μB": 0, "structure_in_HSE06": "One H lies between the sites, with 2 C at 1.17 Å. Of the host's other atoms, these have drawn apart: C–C from 1.54 to 2.33 Å.", "relaxation_energy_eV": {"HSE06": 0.12, "DD-r²SCAN": 0.12, "HISS": 0.14, "r²SCAN": 0.11}, "phonon_energy_meV": {"HSE06": 120, "DD-r²SCAN": 120, "HISS": 122, "r²SCAN": 120}, "Huang_Rhys_factor": {"HSE06": 1.0, "DD-r²SCAN": 1.0, "HISS": 1.1, "r²SCAN": 0.89}}], "electron_capture": {"reaction": "H_i(0) + e⁻ → H_i(-1)", "centre": "neutral", "energy_released_eV": {"HSE06": 1.37, "DD-r²SCAN": 1.47, "HISS": 1.57, "r²SCAN": 1.0}, "barrier_on_the_curves_eV": {"DD-r²SCAN": "over 2.5", "HISS": "over 2.5"}, "Marcus's_barrier_eV": {"HSE06": "over 2.5", "DD-r²SCAN": "over 2.5", "HISS": "over 2.5", "r²SCAN": 1.92}, "emitted_light_eV": {"HSE06": 1.25, "DD-r²SCAN": 1.35, "HISS": 1.44, "r²SCAN": 0.89}, "its_width_at_0_K_eV": {"HSE06": 0.29, "DD-r²SCAN": 0.29, "HISS": 0.31, "r²SCAN": 0.27}, "absorbed_light_that_frees_the_carrier_eV": {"HSE06": 1.48, "DD-r²SCAN": 1.58, "HISS": 1.7, "r²SCAN": 1.1}, "doubts_on_the_cross_section": "In HSE06 the capture releases over three times its relaxation energy, where one vibration gives far too little, and other routes usually take over.", "direct_multiphonon_cross_section_at_300_K_cm²": {"HSE06": 5.3e-22, "DD-r²SCAN": 1.2e-22, "HISS": 9.3e-23, "r²SCAN": 5.4e-20}, "its_range_among_the_hybrids_in_decades": 0.8, "in_HSE06": {"coupling_eV_per_u½Å": 0.029, "coupling_taken_at": "H_i(-1)", "Sommerfeld_factor_at_300_K": 1.0, "coefficient_at_300_K_cm³_per_s": 8.9e-15, "cross_section_cm²": {"150 K": 6.8e-22, "450 K": 6e-22}, "its_activation_energy_near_300_K_eV": 0.0}}, "hole_capture": {"reaction": "H_i(-1) + h⁺ → H_i(0)", "centre": "attractive", "energy_released_eV": {"HSE06": 3.93, "DD-r²SCAN": 4.12, "HISS": 4.45, "r²SCAN": 3.36}, "barrier_on_the_curves_eV": {"HSE06": "over 2.5", "DD-r²SCAN": "over 2.5", "HISS": "over 2.5", "r²SCAN": "over 2.5"}, "Marcus's_barrier_eV": {"HSE06": "over 2.5", "DD-r²SCAN": "over 2.5", "HISS": "over 2.5", "r²SCAN": "over 2.5"}, "emitted_light_eV": {"HSE06": 3.82, "DD-r²SCAN": 4.0, "HISS": 4.32, "r²SCAN": 3.26}, "its_width_at_0_K_eV": {"HSE06": 0.26, "DD-r²SCAN": 0.27, "HISS": 0.28, "r²SCAN": 0.25}, "absorbed_light_that_frees_the_carrier_eV": {"HSE06": 4.05, "DD-r²SCAN": 4.24, "HISS": 4.58, "r²SCAN": 3.47}, "doubts_on_the_cross_section": "In HSE06 the capture releases over three times its relaxation energy, where one vibration gives far too little, and other routes usually take over. The coupling along the line is very weak, as it is where symmetry forbids it, so other vibrations, or a band just past the edge, may carry the capture. An attractive centre often captures much faster through its hydrogen-like states.", "direct_multiphonon_cross_section_at_300_K_cm²": {"HSE06": "under 1e-24", "DD-r²SCAN": "under 1e-24", "HISS": "under 1e-24", "r²SCAN": "under 1e-24"}, "in_HSE06": {"coupling_eV_per_u½Å": 0.001, "coupling_taken_at": "H_i(0)", "Sommerfeld_factor_at_300_K": 16.0}}, "agreement_between_methods": {"the_level_lies": {"in the gap's upper half": "HSE06, DD-r²SCAN, HISS and r²SCAN"}, "the_lower_barrier_on_the_curves_is": {"the electron's": "HSE06 and r²SCAN", "neither, within 0.05 eV or both too high": "DD-r²SCAN and HISS"}, "the_electron's_capture_is": {"inverted": "HSE06, DD-r²SCAN, HISS and r²SCAN"}, "the_hole's_capture_is": {"inverted": "HSE06, DD-r²SCAN, HISS and r²SCAN"}, "range_of_λ_among_the_hybrids_as_percent_of_its_mean": 12}, "atoms_in_HSE06": {"orbital_that_takes_the_carrier": "By Löwdin's projections at x = 0.5 and one k-point, which can make like atoms differ, it has 36% on C2 (mostly p) and 36% on C1 (mostly p), and 3% on the half of the atoms that is furthest from the defect.", "bonds_and_near_distances_that_change_most_Å_from_0_to_-1": ["C1–H1 1.131 → 1.165", "C2–H1 1.132 → 1.166", "C3–C1 1.485 → 1.469", "C4–C1 1.485 → 1.469", "C5–C1 1.485 → 1.469", "C2–C6 1.485 → 1.469"], "columns": "atom | place at x = 0, in Å from the defect's middle | move to x = 1, in Å | moments at x = 0 and 1, in μB", "nearest_atoms": ["H1 | 0.00 0.00 0.00 | 0.00 0.00 0.00 | 0.05 0.00", "C1 | -0.65 -0.65 0.65 | -0.02 -0.02 0.02 | 0.30 0.00", "C2 | 0.65 0.65 -0.65 | 0.02 0.02 -0.02 | 0.30 0.00", "C3 | 0.41 -1.39 1.39 | -0.02 0.00 0.00 | 0.02 0.00", "C4 | -1.39 -1.39 -0.41 | 0.00 0.00 0.02 | 0.02 0.00", "C5 | -1.39 0.41 1.39 | 0.00 -0.02 0.00 | 0.02 0.00", "C6 | 1.39 1.39 0.41 | 0.00 0.00 -0.02 | 0.02 0.00", "C7 | 1.39 -0.41 -1.39 | 0.00 0.02 0.00 | 0.02 0.00", "C8 | -0.41 1.39 -1.39 | 0.02 0.00 0.00 | 0.02 0.00"]}, "curves_in_HSE06": {"columns": "x | Q in u½Å | the cell's energy in eV above its own minimum, of H_i(0) | of H_i(-1). Brackets mark a point that the curve leaves out, as one charge's electrons are changing their state there or before it, and a dash one that wasn't obtained.", "points": ["-4.55 | -1.19 | 2.615 | 4.046", "-3.40 | -0.89 | 1.412 | 2.479", "-2.26 | -0.59 | 0.610 | 1.335", "-1.12 | -0.29 | 0.144 | 0.548", "0.00 | 0.00 | 0.000 | 0.120", "0.25 | 0.07 | 0.007 | 0.067", "0.50 | 0.13 | 0.028 | 0.030", "0.75 | 0.20 | 0.063 | 0.007", "1.00 | 0.26 | 0.111 | 0.000", "2.09 | 0.55 | 0.474 | 0.136", "3.29 | 0.86 | 1.154 | 0.592", "4.55 | 1.19 | 2.161 | 1.392", "5.89 | 1.54 | 3.555 | 2.592"]}, "host_crystal": {"primitive_cell_Å": ["0.0000 1.7799 -1.7799", "-1.7799 -1.7799 0.0000", "0.0000 1.7799 1.7799"], "supercell_matrix": [[-3, 0, 3], [-3, 0, -3], [-3, -6, -3]], "nearest_image_Å": 10.7, "means_over_directions_in_r²SCAN": {"optical_permittivity": 5.78, "static_permittivity": 5.78}, "masses_of_one_band_and_valley_in_HSE06": {"electron": {"density_of_states": 0.48, "harmonic_mean": 0.37}, "hole": {"density_of_states": 0.61, "harmonic_mean": 0.33}}}, "run_times": ["HSE06 relaxation and search for lower electronic states in our DFT code, 3 runs (217 atoms): 25 to 28 s each on one H200.", "HSE06 in our DFT code: both charges' relaxations, the points of both curves, and the searches for lower electronic states (217 atoms): 189 s on one H200.", "HSE06 relaxation of the perfect supercell, and band edges in the primitive cell, in our DFT code (216 atoms): 11 s on one H200.", "HSE06 electron–phonon couplings with the band edges in our DFT code (217 atoms): 123 s on one H200.", "DD-r²SCAN in our DFT code: both charges' relaxations, the points of both curves, and the searches for lower electronic states (217 atoms): 229 s on one H200.", "DD-r²SCAN relaxation of the perfect supercell, and band edges in the primitive cell, in our DFT code (216 atoms): 16 s on one H200.", "HISS in our DFT code: both charges' relaxations, the points of both curves, and the searches for lower electronic states (217 atoms): 280 s on one H200.", "HISS relaxation of the perfect supercell, and band edges in the primitive cell, in our DFT code (216 atoms): 32 s on one H200.", "r²SCAN in our DFT code: both charges' relaxations, the points of both curves, and the searches for lower electronic states (217 atoms): 1,015 s on 32 vCPUs (AMD EPYC).", "r²SCAN relaxation of the perfect supercell, and band edges in the primitive cell, in our DFT code (216 atoms): 22 s on 32 vCPUs (AMD EPYC)."]}